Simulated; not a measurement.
{"formula": "Gd2CuSi3", "space_group": "Fmmm", "property": "electric field gradients and quadrupole couplings", "method": {"name": "r²SCAN", "program": "dft", "known_error": "In our tests on 74 crystals, none a known magnet or with a U, 83 quadrupole couplings lay typically 10% from the measured ones, but small ones can be far off, and in four salts with nearly degenerate d orbitals Fe's Mössbauer splittings were mostly 1.6 to 3 times too large."}, "notes": ["The gradients are for atoms at rest. Vzz is the tensor's principal value of largest size. A coupling is the size of eQVzz/h, for the isotope's tabulated quadrupole moment Q (Stone, IAEA, INDC(NDS)-0833, 2021). A site's number counts its element's sites in the structure's order.", "Spin–orbit coupling is left out, which can move the gradients at and beside Gd. In our tests it moved some heavy elements' by next to nothing, and Bi's in Bi₂Se₃ by over half.", "The gradient at Gd1 and Gd2 is less sure than the known error says: in our tests on three metals, Gd's was 0.4 to 1.6 times the measured one.", "The gradients are those of the magnetic state, whose order, uneven filling of the orbitals or slight distortion can give a site a gradient or an asymmetry that the structure's symmetry forbids. Where it makes a site's atoms differ, the largest is given. An NQR line leaves out the hyperfine field of that order, which would split it.", "The remaining notes are on the crystal's structure and ground state.", "r²SCAN can choose the wrong magnetic order in a metal."], "caution": "Some of these results are doubtful; see the notes after them.", "structure": {"cell": {"a": 7.992, "b": 8.271, "c": 13.838}, "sites": [["Gd", "8f", 0.25, 0.25, 0.25], ["Gd", "8h", 0, 0.2439, 0], ["Cu", "8i", 0, 0, 0.3335], ["Si", "8i", 0, 0, 0.1692], ["Si", "16n", 0.2444, 0, 0.4154]], "relaxed_in": "r²SCAN", "starting_structure": "a guess, made by putting other elements into another crystal's structure, and relaxing or resizing it with learned potentials"}, "values": {"sites": {"Gd1": {"Vzz_1e21_V_per_m2": -3.11, "asymmetry": 0.23, "isotope": "155Gd", "quadrupole_coupling_size_MHz": 95.6, "highest_NQR_line_MHz": 48.2}, "Gd2": {"Vzz_1e21_V_per_m2": -3.85, "asymmetry": 0.13, "isotope": "155Gd", "quadrupole_coupling_size_MHz": 118, "highest_NQR_line_MHz": 59.2}, "Cu": {"Vzz_1e21_V_per_m2": 0.4, "asymmetry": 0.1, "Vzz_axis": "at 74° to its shortest bond (to Si)", "isotope": "63Cu", "quadrupole_coupling_size_MHz": 2.12, "highest_NQR_line_MHz": 1.06}, "Si1": {"Vzz_1e21_V_per_m2": 2.32, "asymmetry": 0.16}, "Si2": {"Vzz_1e21_V_per_m2": 2.14, "asymmetry": 0.1}}}, "ground_state": {"method": "r²SCAN", "program": "dft", "energy_above_hull_meV_per_atom": 0, "magnetic_order": "antiferromagnetic"}, "notes_on_the_results": {"notes": ["At Cu, a coarser mesh of k-points changes the gradient by 7%.", "By Löwdin's projections, Cu's d orbitals hold 9.68 electrons, and dxy + dx²−y² − (dxz + dyz)/2 − dz² is −0.07, with z along the axis of Vzz. These counts move charge from anions to cations, so they compare only between sites with like neighbours, and to about 0.03 electron. A positive imbalance makes Vzz more positive, but uneven p orbitals, which aren't counted, often outweigh it.", "At Gd1, Gd2, Si1 and Si2, a coarser mesh of k-points may change the gradient by up to a quarter, or by 0.04 × 10²¹ V/m² where it is small."]}, "run_times": {"this_property": ["r²SCAN single point with electric field gradients, 2 runs (24 atoms, spin-polarised): 2.6 min (216 k-points) and 15 min (440 k-points) on 16 vCPUs (Intel Xeon).", "r²SCAN single point (24 atoms, 252 k-points, spin-polarised): 7.0 min on 16 vCPUs (Intel Xeon).", "Together these used 6.5 vCPU-hours."]}}